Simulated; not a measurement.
{"series": "Competing phases: rutile TiO₂ with n times 1 In for Ti and 1 V for Ti, in the lowest arrangement found, stress-free", "what_changes": "the share", "about": "These values are gathered from the members' own records, and the series may have further members that aren't given here. A pair of members is compared in the methods that have both. The methods disagree on it if two put it in opposite orders, each by more than any stated margin, and it's otherwise too close to tell if one is within that margin. Signs are counted likewise. A percentage is null where the mean size is within the margin. Agreement between methods doesn't show that they're right.", "quantities": [{"quantity": "the anatase phase's energy over the rutile one's, in meV per formula unit", "methods_and_checks": [{"for": ["n = 0"], "about": "DFT in VASP at 0 K, in small ordered cells, from structures that the learned potential PET-MAD proposed. Each functional has its own relaxations, but for HSE06, which is on the r²SCAN+rVV10 structures. Of the checks against measurements that bear on such cells, r²SCAN+rVV10 passed none and missed 1, as the members' records say. Every method here puts undoped anatase, brookite and α-PbO₂-type TiO₂ below rutile, though all three are measured to lie above it."}, {"for": ["n = 1 in 16 formula units, Ti₁₄InVO₃₂", "n = 1 in 8 formula units, Ti₆InVO₁₆"], "about": "DFT in VASP at 0 K, in small ordered cells, from structures that the learned potential PET-MAD proposed. Each functional has its own relaxations, but for HSE06, which is on the r²SCAN+rVV10 structures. Of the checks against measurements that bear on such cells, r²SCAN+rVV10 passed none and missed 1, as the members' records say. A doped cell is one arrangement in one shape of cell, either of which can decide the sign of a change. Every method here puts undoped anatase, brookite and α-PbO₂-type TiO₂ below rutile, though all three are measured to lie above it."}], "members": [{"member": "n = 0", "r²SCAN+rVV10": -4.3, "PBEsol": -62.8, "LDA": -34.6, "HSE06": -91.3}, {"member": "n = 1 in 16 formula units, Ti₁₄InVO₃₂", "r²SCAN+rVV10": 19.3, "PBEsol": -39.3, "LDA": -9.7, "HSE06": -72.4}, {"member": "n = 1 in 8 formula units, Ti₆InVO₁₆", "r²SCAN+rVV10": 34.7, "PBEsol": -26.2, "LDA": 6.2, "HSE06": -62.2}], "agreement": {"margin": 1.5, "all methods": {"on_each_member's_sign": {"agree": 1, "disagree": 2}, "on_each_pair's_order": {"agree": 3, "disagree": 0}}, "PBEsol against r²SCAN+rVV10": {"on_each_member's_sign": {"agree": 1, "disagree": 2}, "on_each_pair's_order": {"agree": 3, "disagree": 0}, "mean_difference": -59.3, "mean_absolute_difference_as_percent_of_the_mean_size": 305.3, "mean_absolute_difference_in_changes_between_members_as_percent_of_their_mean_size": 6.2}, "LDA against r²SCAN+rVV10": {"on_each_member's_sign": {"agree": 2, "disagree": 1}, "on_each_pair's_order": {"agree": 3, "disagree": 0}, "mean_difference": -29.3, "mean_absolute_difference_as_percent_of_the_mean_size": 150.6, "mean_absolute_difference_in_changes_between_members_as_percent_of_their_mean_size": 4.6}, "HSE06 against r²SCAN+rVV10": {"on_each_member's_sign": {"agree": 1, "disagree": 2}, "on_each_pair's_order": {"agree": 3, "disagree": 0}, "mean_difference": -91.9, "mean_absolute_difference_as_percent_of_the_mean_size": 472.7, "mean_absolute_difference_in_changes_between_members_as_percent_of_their_mean_size": 25.4}}}, {"quantity": "the α-PbO₂-type phase's energy over the rutile one's, in meV per formula unit", "methods_and_checks": [{"for": ["n = 0"], "about": "DFT in VASP at 0 K, in small ordered cells, from structures that the learned potential PET-MAD proposed. Each functional has its own relaxations, but for HSE06, which is on the r²SCAN+rVV10 structures. Of the checks against measurements that bear on such cells, r²SCAN+rVV10 passed none and missed 1, as the members' records say. Every method here puts undoped anatase, brookite and α-PbO₂-type TiO₂ below rutile, though all three are measured to lie above it."}, {"for": ["n = 1 in 16 formula units, Ti₁₄InVO₃₂", "n = 1 in 8 formula units, Ti₆InVO₁₆"], "about": "DFT in VASP at 0 K, in small ordered cells, from structures that the learned potential PET-MAD proposed. Each functional has its own relaxations, but for HSE06, which is on the r²SCAN+rVV10 structures. Of the checks against measurements that bear on such cells, r²SCAN+rVV10 passed none and missed 1, as the members' records say. A doped cell is one arrangement in one shape of cell, either of which can decide the sign of a change. Every method here puts undoped anatase, brookite and α-PbO₂-type TiO₂ below rutile, though all three are measured to lie above it."}], "members": [{"member": "n = 0", "r²SCAN+rVV10": -26.6, "PBEsol": -22.4, "LDA": -28.5, "HSE06": -6.2}, {"member": "n = 1 in 16 formula units, Ti₁₄InVO₃₂", "r²SCAN+rVV10": -39.2, "PBEsol": -31.9, "LDA": -40.5, "HSE06": -19.8}, {"member": "n = 1 in 8 formula units, Ti₆InVO₁₆", "r²SCAN+rVV10": -55.9, "PBEsol": -44.3, "LDA": -56.9, "HSE06": -31.8}], "agreement": {"margin": 1.5, "all methods": {"on_each_member's_sign": {"agree": 3, "disagree": 0}, "on_each_pair's_order": {"agree": 3, "disagree": 0}}, "PBEsol against r²SCAN+rVV10": {"on_each_member's_sign": {"agree": 3, "disagree": 0}, "on_each_pair's_order": {"agree": 3, "disagree": 0}, "mean_difference": 7.7, "mean_absolute_difference_as_percent_of_the_mean_size": 19.0, "mean_absolute_difference_in_changes_between_members_as_percent_of_their_mean_size": 25.3}, "LDA against r²SCAN+rVV10": {"on_each_member's_sign": {"agree": 3, "disagree": 0}, "on_each_pair's_order": {"agree": 3, "disagree": 0}, "mean_difference": -1.4, "mean_absolute_difference_as_percent_of_the_mean_size": 3.5, "mean_absolute_difference_in_changes_between_members_as_percent_of_their_mean_size": 3.1}, "HSE06 against r²SCAN+rVV10": {"on_each_member's_sign": {"agree": 3, "disagree": 0}, "on_each_pair's_order": {"agree": 3, "disagree": 0}, "mean_difference": 21.3, "mean_absolute_difference_as_percent_of_the_mean_size": 52.5, "mean_absolute_difference_in_changes_between_members_as_percent_of_their_mean_size": 16.0}}}]}